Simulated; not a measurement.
{"material": "amorphous SiO₂/largely crystalline HfO₂ with an oxide layer of 50% Ba and 50% In", "family": "dipole layers between amorphous silica and largely crystalline hafnia", "design": {"dopant": "In", "codopant": "Ba", "share": 50}, "added_cations_1e14_per_cm2": {"Ba": 3.63, "In": 3.63}, "method": "Learned potentials made this structure. NEP89 quenched the two films, and PET-MAD relaxed them, and then, with every mass set to 25 u, melted the middle of the stack at 5000 K, held it at 3200 K for 4.5 ps, cooled it to 1400 K in 9 ps and then to 100 K, and relaxed it. r²SCAN at 500 eV (PAW, Γ point, dipole correction) then relaxed it for up to 12 steps, towards 0.12 eV/Å. Atoms tagged 0 stayed where the potentials put them, and those tagged 2 moved as one body. The undoped stacks' and crystalline oxides' values were calculated beforehand in the DFT code, with the same PAW files. A threshold shift is the vacuum step of a blank, which is the same stack with a layer of HfO₂, less this stack's.", "check_against_measurements": "This method missed its check: for six elements, differences between mean shifts were 0.32 V off, where 0.25 was allowed and predicting no change gives 0.44. That supports a large change's direction, and not its size. The other quantities are unchecked. No measured shift was compared for Ba. No measured shift was compared for In.", "limits": "There is no silicon channel, gate metal or fixed charge, and the layer was put at the interface by hand. The potentials have no explicit long-range electrostatics. PET-MAD's energies favour large dipoles more than r²SCAN's do, so it probably exaggerates differences between layers. The slab's free faces can set its gap. The melt's height is fixed by an assumed volume for each oxide, which the added thickness mostly repeats.", "note": "This is one small glass. Its step scatters from glass to glass by 0.6 to 1.2 V, depending on the layer, so only the mean of many is a prediction. A state's shares are as the DFT code divides it among the atoms, and another division would give other shares.", "zero_of_the_shifts": "The blank only adds HfO₂ to HfO₂, which should shift nothing, yet its vacuum step lies 0.26 ± 0.05 V from that of the stack with no layer, for an unknown cause. So the zero of these shifts is unsure by about that much, and those from the blank were mostly more negative than the measured ones.", "threshold_shift_of_all_cells_V": {"mean": -0.942, "standard_error": 0.076, "cells": 127, "mean_from_the_stack_with_no_layer": -0.672}, "r2SCAN": {"vacuum_step_hafnia_less_silica_eV": 0.488, "slab_gap_eV": 3.209, "highest_filled_state_shares": {"O": 0.96, "Si": 0.0, "Hf": 0.04, "In": 0.0, "Ba": 0.0}, "lowest_empty_state_shares": {"O": 0.58, "Si": 0.05, "Hf": 0.04, "In": 0.21, "Ba": 0.12}, "threshold_shift_V": -2.072, "largest_force_left_eV_per_angstrom": 0.081, "dopants": {"Ba": {"effective_coordination_number": 4.76, "oxygen_bond_angstrom": 2.672, "share_of_its_oxygens_on_Si": 0.59, "share_of_its_oxygens_on_Hf": 0.35}, "In": {"effective_coordination_number": 5.21, "oxygen_bond_angstrom": 2.153, "share_of_its_oxygens_on_Si": 0.22, "share_of_its_oxygens_on_Hf": 0.72}}, "Si_O_Si_bridges": 45, "oxygens_on_one_Si": 6, "O_O_bonds": 0}, "structure_from_the_learned_potentials": {"cell_angstrom": [10.5, 10.5, 29.0], "elements": "O O Si O O O O Si O O O Si O O O Si O Si Si O O O O O O O Si O Si Si O O O Si O O Si O Si O Si O O O O Si O O Si O Si O O O O Si O O Si O O Si Si O O Si Si O Si Si O O O Hf O Hf O Hf Hf Hf Hf Hf O O O O O Hf O O O O O O O Hf O Hf O Hf O Hf O O Hf O Hf O Hf O O O Hf O O O O Hf O O O O O Hf O Hf Hf O O O Hf O Hf O O O O Hf O Hf O O O O O In O In O Ba O Ba O O O In O In Ba Ba O O", "tags": "011101100111100111110100110110010101000001100110000011000111101100001101111222121222221211121211222122211122121111222122121211211211111122222121111111111111111111", "positions_angstrom": [[8.967, 6.445, 8.124], [4.377, 2.155, 13.623], [10.318, 3.558, 10.907], [5.044, 4.237, 11.841], [9.405, 0.626, 8.011], [8.694, 6.288, 12.288], [9.396, 4.747, 10.235], [9.169, 3.607, 6.256], [5.308, 5.463, 5.297], [3.615, 6.296, 12.394], [7.78, 8.768, 12.129], [7.541, 7.228, 11.629], [3.042, 9.679, 9.846], [7.286, 8.563, 7.888], [1.901, 3.538, 7.537], [3.977, 3.004, 12.35], [9.311, 2.277, 10.788], [1.968, 4.3, 8.94], [10.163, 10.132, 9.062], [0.864, 8.999, 8.799], [4.008, 9.13, 7.377], [3.545, 4.669, 9.077], [6.119, 5.39, 7.729], [0.86, 5.498, 8.798], [5.675, 10.331, 11.216], [7.758, 0.931, 12.427], [3.455, 10.267, 8.373], [7.754, 3.632, 12.386], [1.502, 9.431, 10.321], [6.698, 5.622, 6.178], [3.082, 10.198, 5.215], [0.493, 0.279, 10.31], [2.336, 0.606, 7.549], [6.82, 10.098, 12.407], [7.866, 4.524, 5.83], [10.308, 4.086, 12.449], [9.377, 0.523, 6.384], [7.292, 7.122, 5.822], [1.704, 3.716, 5.935], [3.676, 7.601, 5.082], [1.979, 0.696, 5.954], [1.464, 8.736, 11.74], [6.114, 6.685, 12.192], [3.804, 6.419, 7.262], [4.608, 0.813, 8.895], [2.75, 5.323, 13.493], [6.587, 2.105, 10.408], [8.884, 2.026, 5.931], [8.414, 7.812, 8.799], [9.402, 3.874, 7.841], [4.685, 5.792, 8.453], [0.396, 0.261, 5.806], [1.266, 3.419, 10.166], [1.464, 6.168, 13.909], [2.661, 4.949, 5.372], [9.754, 5.168, 8.746], [0.123, 4.007, 5.573], [8.678, 5.014, 14.457], [7.833, 2.253, 11.464], [4.959, 6.397, 9.954], [7.599, 7.129, 10.047], [7.172, 8.71, 6.254], [8.884, 4.754, 12.923], [3.98, 1.993, 11.06], [8.358, 9.813, 5.885], [4.127, 9.036, 5.761], [3.829, 6.07, 5.679], [2.122, 2.226, 5.378], [4.907, 5.82, 11.5], [5.209, 1.185, 10.361], [5.762, 9.239, 5.588], [9.065, 9.06, 9.568], [7.491, 4.157, 16.741], [7.122, 3.417, 18.507], [3.86, 1.766, 20.172], [3.854, 9.529, 22.384], [0.353, 5.648, 23.864], [2.101, 1.693, 23.487], [3.832, 8.556, 18.415], [7.35, 4.285, 22.394], [5.55, 6.022, 19.8], [2.103, 6.945, 23.492], [9.092, 5.695, 21.912], [7.354, 8.093, 23.918], [9.09, 0.444, 21.9], [0.352, 8.091, 23.914], [2.326, 7.187, 17.746], [0.352, 4.282, 22.389], [7.505, 1.721, 19.663], [1.989, 9.696, 18.193], [9.151, 4.292, 18.592], [5.605, 8.415, 22.103], [7.236, 4.554, 20.229], [2.101, 5.694, 21.908], [0.341, 7.072, 19.508], [0.332, 8.261, 17.727], [7.35, 2.84, 23.916], [7.352, 9.531, 22.384], [9.099, 3.169, 22.1], [9.084, 5.923, 19.784], [9.101, 8.415, 22.1], [0.351, 9.53, 22.385], [7.346, 0.398, 23.858], [0.485, 4.583, 20.234], [7.315, 8.444, 18.458], [0.407, 9.842, 20.331], [9.098, 1.694, 23.486], [5.6, 3.168, 22.102], [2.057, 0.556, 19.8], [5.603, 5.697, 21.91], [7.353, 7.047, 20.032], [5.389, 4.598, 18.382], [0.435, 3.236, 18.498], [8.782, 6.95, 17.955], [3.854, 0.395, 23.857], [2.104, 3.165, 22.097], [0.352, 2.838, 23.909], [9.279, 0.573, 19.756], [5.599, 0.445, 21.898], [3.852, 8.09, 23.914], [7.293, 9.751, 20.173], [2.102, 8.415, 22.1], [3.894, 9.529, 15.827], [5.604, 6.944, 23.496], [3.832, 9.75, 20.138], [3.842, 3.234, 18.824], [5.6, 1.691, 23.487], [0.41, 1.844, 20.047], [5.538, 9.884, 18.173], [0.344, 0.398, 23.857], [5.664, 0.67, 19.735], [9.22, 9.526, 18.388], [2.073, 5.975, 19.751], [0.452, 4.021, 16.517], [3.752, 7.133, 19.943], [2.229, 2.016, 18.182], [7.349, 5.648, 23.874], [9.101, 6.945, 23.496], [3.849, 2.837, 23.916], [3.852, 4.282, 22.391], [2.099, 0.442, 21.904], [2.268, 4.577, 18.26], [3.852, 5.647, 23.866], [3.798, 4.586, 20.335], [7.178, 1.232, 15.823], [1.905, 5.586, 16.237], [0.074, 9.639, 15.993], [5.853, 10.122, 15.86], [7.497, 8.98, 16.454], [2.104, 0.806, 15.97], [6.028, 9.764, 13.73], [6.195, 3.496, 14.822], [2.632, 3.899, 12.668], [3.516, 5.072, 14.928], [9.673, 1.635, 17.879], [9.2, 5.269, 16.484], [5.547, 7.367, 18.194], [8.834, 0.216, 16.5], [10.23, 8.007, 13.843], [3.736, 8.889, 13.084], [0.178, 6.865, 16.237], [5.454, 2.125, 18.196]]}, "structure_after_r2SCAN": {"cell_angstrom": [10.5, 10.5, 29.0], "elements": "O O Si O O O O Si O O O Si O O O Si O Si Si O O O O O O O Si O Si Si O O O Si O O Si O Si O Si O O O O Si O O Si O Si O O O O Si O O Si O O Si Si O O Si Si O Si Si O O O Hf O Hf O Hf Hf Hf Hf Hf O O O O O Hf O O O O O O O Hf O Hf O Hf O Hf O O Hf O Hf O Hf O O O Hf O O O O Hf O O O O O Hf O Hf Hf O O O Hf O Hf O O O O Hf O Hf O O O O O In O In O Ba O Ba O O O In O In Ba Ba O O", "tags": "011101100111100111110100110110010101000001100110000011000111101100001101111222121222221211121211222122211122121111222122121211211211111122222121111111111111111111", "positions_angstrom": [[8.967, 6.445, 8.124], [4.361, 2.321, 13.695], [10.307, 3.54, 10.893], [5.049, 4.293, 11.821], [9.405, 0.626, 8.011], [8.738, 6.356, 12.182], [9.379, 4.724, 10.216], [9.169, 3.607, 6.256], [5.308, 5.463, 5.297], [3.57, 6.365, 12.205], [7.713, 8.811, 12.122], [7.528, 7.27, 11.609], [3.048, 9.69, 9.834], [7.286, 8.563, 7.888], [1.901, 3.538, 7.537], [3.985, 3.086, 12.361], [9.29, 2.269, 10.806], [1.964, 4.298, 8.945], [10.17, 10.138, 9.079], [0.872, 9.01, 8.84], [4.008, 9.13, 7.377], [3.542, 4.678, 9.075], [6.119, 5.39, 7.729], [0.86, 5.498, 8.798], [5.663, 10.35, 11.144], [7.685, 0.964, 12.417], [3.455, 10.267, 8.373], [7.781, 3.697, 12.373], [1.531, 9.482, 10.356], [6.698, 5.622, 6.178], [3.082, 10.198, 5.215], [0.496, 0.317, 10.308], [2.336, 0.606, 7.549], [6.734, 10.134, 12.374], [7.866, 4.524, 5.83], [10.335, 4.111, 12.414], [9.377, 0.523, 6.384], [7.292, 7.122, 5.822], [1.704, 3.716, 5.935], [3.676, 7.601, 5.082], [1.979, 0.696, 5.954], [1.508, 8.856, 11.805], [6.122, 6.692, 12.186], [3.804, 6.419, 7.262], [4.608, 0.813, 8.895], [2.709, 5.452, 13.345], [6.566, 2.165, 10.404], [8.884, 2.026, 5.931], [8.414, 7.812, 8.799], [9.402, 3.874, 7.841], [4.685, 5.792, 8.453], [0.396, 0.261, 5.806], [1.248, 3.398, 10.141], [1.451, 6.345, 13.72], [2.661, 4.949, 5.372], [9.754, 5.168, 8.746], [0.123, 4.007, 5.573], [8.762, 5.192, 14.37], [7.802, 2.296, 11.478], [4.992, 6.427, 9.909], [7.563, 7.158, 10.026], [7.172, 8.71, 6.254], [8.933, 4.842, 12.858], [3.992, 2.03, 11.101], [8.358, 9.813, 5.885], [4.127, 9.036, 5.761], [3.829, 6.07, 5.679], [2.122, 2.226, 5.378], [4.917, 5.868, 11.453], [5.197, 1.221, 10.359], [5.762, 9.239, 5.588], [9.068, 9.06, 9.565], [7.662, 4.493, 16.595], [7.297, 3.867, 18.392], [4.07, 2.247, 20.025], [4.064, 10.016, 22.206], [0.563, 6.134, 23.686], [2.311, 2.179, 23.31], [4.036, 9.026, 18.118], [7.56, 4.772, 22.216], [5.73, 6.507, 19.627], [2.313, 7.431, 23.314], [9.302, 6.182, 21.734], [7.564, 8.579, 23.741], [9.3, 0.931, 21.723], [0.562, 8.577, 23.737], [2.52, 7.622, 17.483], [0.562, 4.768, 22.212], [7.708, 2.177, 19.486], [2.13, 10.12, 18.022], [9.342, 4.708, 18.433], [5.815, 8.901, 21.925], [7.455, 5.043, 20.062], [2.311, 6.181, 21.731], [0.552, 7.526, 19.312], [0.534, 8.676, 17.542], [7.56, 3.326, 23.739], [7.562, 10.017, 22.206], [9.309, 3.655, 21.922], [9.283, 6.36, 19.62], [9.311, 8.901, 21.922], [0.561, 10.016, 22.208], [7.557, 0.884, 23.68], [0.676, 5.048, 20.059], [7.535, 8.871, 18.297], [0.607, 10.3, 20.149], [9.308, 2.181, 23.308], [5.81, 3.655, 21.925], [2.256, 0.989, 19.626], [5.814, 6.183, 21.733], [7.555, 7.521, 19.866], [5.58, 5.052, 18.231], [0.623, 3.656, 18.357], [8.973, 7.344, 17.784], [4.064, 0.882, 23.679], [2.314, 3.652, 21.92], [0.562, 3.325, 23.732], [9.471, 0.996, 19.579], [5.809, 0.932, 21.721], [4.063, 8.576, 23.737], [7.528, 10.221, 20.0], [2.312, 8.902, 21.922], [4.092, 9.744, 16.009], [5.814, 7.43, 23.319], [4.058, 10.239, 19.882], [4.034, 3.68, 18.681], [5.81, 2.177, 23.309], [0.596, 2.294, 19.876], [5.847, 10.334, 17.991], [0.554, 0.884, 23.679], [5.863, 1.117, 19.561], [9.427, 9.945, 18.195], [2.28, 6.438, 19.599], [0.627, 4.372, 16.351], [3.936, 7.602, 19.706], [2.437, 2.439, 18.016], [7.559, 6.135, 23.696], [9.311, 7.432, 23.318], [4.059, 3.324, 23.739], [4.062, 4.768, 22.213], [2.309, 0.929, 21.726], [2.442, 5.011, 18.104], [4.062, 6.134, 23.688], [3.992, 5.069, 20.158], [7.354, 1.543, 15.54], [2.045, 5.939, 16.128], [0.288, 10.01, 15.76], [6.051, 10.444, 15.748], [7.754, 9.34, 16.234], [2.278, 1.219, 15.819], [5.895, 9.832, 13.682], [6.247, 3.785, 14.797], [2.62, 3.979, 12.611], [3.577, 5.37, 14.741], [9.898, 2.018, 17.681], [9.365, 5.616, 16.349], [5.765, 7.816, 17.997], [9.045, 0.615, 16.3], [10.17, 8.241, 13.785], [3.614, 8.707, 13.505], [0.341, 7.223, 16.074], [5.634, 2.567, 18.01]]}, "run_times": ["melt and quench of 2 cells with the learned potential PET-MAD, 64 runs (162 atoms): 2,210 to 11,181 s each on 4 vCPUs (AMD EPYC, Intel Xeon).", "r²SCAN relaxation, 127 runs (162 atoms): 112 to 1,257 s each on 16 vCPUs (AMD EPYC, Intel Xeon).", "HSE06 single point, 4 runs (162 atoms): 539 to 985 s each on 16 vCPUs (AMD EPYC, Intel Xeon)."]}